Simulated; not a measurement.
{"material": "RuAl(110) on TaB(101) (CrB structure)", "family": "metal films on borides", "design": {"metal": "RuAl(110)", "substrate": "TaB(101)"}, "interface": "RuAl(110) on TaB(101) (CrB structure)", "metal_structure": "caesium chloride", "model": "A clean film on a clean face, at 0 K. It is strained to a common cell with at least six of its atoms to a layer, and never to a smaller one or a multiple of that, even where the two lattices match, so it usually meets the face at many different sites. The work of adhesion is the work to part them, or twice the metal's surface energy if that is less. The contact angle follows from it by the Young–Dupré equation.", "method": "r²SCAN+rVV10 with PAW at 450 eV, in the DFT code. The learned potential PET-MAD searched for the face's reconstruction and the film's placing, and DFT relaxed the lowest that it found, with the ceramic's lower half held and the film's outer layers rigid. There is no dipole correction. Each material's crystal and surface energy, and an insulator's band edges, were calculated once beforehand, and aren't among this design's timed runs.", "check_against_measurements": {"summary": "The work of adhesion was compared with published wetting, mostly read at second hand (Samsonov 1973, Passerone 2006 and 2007, and others). Nearly all is of liquid drops, whose works were divided by 0.78, the median ratio of the liquids' measured tensions to the calculated surface energies. On 18 pairs, changes were 1.21 J/m² off, against 1.36 for predicting none. All 18 were calculated to wet fully, though 13 were measured at over 90°, perhaps on oxidised faces. Each value is then twice the metal's surface energy, whatever the substrate. With one disputed pair, Cu on TiB₂, the method is no better than predicting no change. The height is unchecked. Those pairs are all on TiB₂, ZrB₂ and HfB₂, so the other borides are unchecked, as are films of Sb, Bi and compounds.", "properties": {"work of adhesion": {"bar": "missed, with an error in a change of 1.21 J/m² where at most 0.45 was allowed, and 55% of signs right where 80% were needed", "least_change_taken_as_resolved": "1.3 J/m²"}}}, "warnings": ["The film is perfectly ordered, and none of its elements is let gather at a face. Its contact angle is only formal."], "work_of_adhesion_J_per_m2": 4.22, "work_to_part_J_per_m2": 4.22, "work_to_part_before_sides_relax_J_per_m2": 5.18, "work_to_part_by_PET_MAD_J_per_m2": 3.84, "given_back_as_sides_relax_J_per_m2": {"film": 0.74, "ceramic": 0.23}, "contact_angle_degrees": 56, "metal_surface_energy_J_per_m2": 2.7, "ceramic_surface_energy_mean_of_both_faces_J_per_m2": 3.74, "first_layer_above_highest_ceramic_atom_angstrom": 1.79, "first_layer_to_nearest_ceramic_atom": {"Al–Ta": {"least_angstrom": 2.49, "mean_angstrom": 2.88, "film_atoms": 6, "film_atoms_near_the_least": 3, "near_means_within_angstrom": 0.35}, "Al–B": {"least_angstrom": 2.28, "mean_angstrom": 2.74, "film_atoms": 6, "film_atoms_near_the_least": 3, "near_means_within_angstrom": 0.35}, "Ru–Ta": {"least_angstrom": 2.4, "mean_angstrom": 2.68, "film_atoms": 6, "film_atoms_near_the_least": 4, "near_means_within_angstrom": 0.35}, "Ru–B": {"least_angstrom": 2.09, "mean_angstrom": 2.35, "film_atoms": 6, "film_atoms_near_the_least": 5, "near_means_within_angstrom": 0.35}}, "in_the_top_angstrom_of_a_cell_of_the_bare_face": "4 B and 2 Ta", "area_angstrom2": 78.7, "film_principal_strains": [0.0292, 0.0171], "angle_as_laid_between_film_shortest_in_plane_bond_and_face_shortest_repeat_degrees": 55.1, "k_mesh": [3, 3, 1], "crystals": ["TaB is indexed in Cmcm, with a = 3.272 Å, b = 8.666 Å, c = 3.150 Å, as DFT relaxed it. It started from the Crystallography Open Database's entry 2310099, which PET-MAD relaxed first.", "RuAl is indexed in Pm-3m, with a = 2.977 Å, as DFT relaxed it. It started from the Crystallography Open Database's entry 1527371, which PET-MAD relaxed first."], "structure_relaxed_by_PET_MAD": {"cell_angstrom": [[0.0, 8.666, 0.0], [-9.084, 0.0, 0.0], [0.0, 0.0, 27.084]], "elements": ["Ta", "Ta", "Ta", "Ta", "B", "B", "B", "B", "Ta", "Ta", "Ta", "Ta", "B", "B", "B", "B", "Ta", "Ta", "B", "B", "Ta", "Ta", "B", "B", "Ta", "Ta", "Ta", "Ta", "B", "B", "B", "B", "Ta", "Ta", "Ta", "Ta", "B", "B", "B", "B", "Ta", "Ta", "Ta", "Ta", "B", "B", "B", "B", "Ta", "Ta", "Ta", "Ta", "B", "B", "B", "B", "Ta", "Ta", "Ta", "Ta", "B", "B", "B", "B", "Al", "Al", "Al", "Al", "Al", "Al", "Ru", "Ru", "Ru", "Ru", "Ru", "Ru", "Al", "Al", "Al", "Al", "Al", "Al", "Ru", "Ru", "Ru", "Ru", "Ru", "Ru", "Al", "Al", "Al", "Al", "Al", "Al", "Ru", "Ru", "Ru", "Ru", "Ru", "Ru", "Al", "Al", "Al", "Al", "Al", "Al", "Ru", "Ru", "Ru", "Ru", "Ru", "Ru"], "positions_angstrom": [[-3.892, 5.607, 5.518], [-8.434, 5.607, 5.518], [-1.621, 7.39, 5.521], [-6.163, 7.39, 5.521], [-3.872, 8.063, 5.5], [-8.414, 8.063, 5.5], [-1.601, 4.934, 5.5], [-6.143, 4.934, 5.5], [-2.706, 1.223, 6.586], [-7.248, 1.223, 6.586], [-0.435, 3.11, 6.587], [-4.977, 3.11, 6.587], [-2.694, 3.743, 6.371], [-7.236, 3.743, 6.371], [-0.422, 0.589, 6.371], [-4.965, 0.589, 6.371], [-3.816, 7.393, 7.738], [-8.359, 7.393, 7.738], [-3.822, 4.866, 7.72], [-8.364, 4.866, 7.72], [-1.546, 5.606, 7.738], [-6.088, 5.606, 7.738], [-1.551, 8.133, 7.721], [-6.093, 8.133, 7.721], [-0.374, 1.262, 8.835], [-4.916, 1.262, 8.835], [-2.645, 3.072, 8.835], [-7.187, 3.072, 8.835], [-0.374, 3.812, 8.835], [-4.916, 3.812, 8.835], [-2.645, 0.522, 8.835], [-7.187, 0.522, 8.835], [-3.76, 5.598, 10.016], [-8.296, 5.598, 10.032], [-1.485, 7.396, 9.989], [-6.032, 7.398, 10.006], [-3.758, 8.124, 10.0], [-8.293, 8.123, 10.013], [-1.479, 4.871, 10.01], [-6.024, 4.872, 10.037], [-2.578, 1.256, 11.074], [-7.108, 1.24, 11.132], [-0.289, 3.086, 11.086], [-4.839, 3.108, 11.125], [-2.558, 3.844, 11.097], [-7.101, 3.828, 11.13], [-0.292, 0.491, 11.072], [-4.846, 0.492, 11.079], [-1.389, 5.601, 12.335], [-5.996, 5.616, 12.406], [-3.682, 7.36, 12.263], [-8.232, 7.416, 12.334], [-1.396, 8.112, 12.249], [-5.94, 8.119, 12.306], [-3.65, 4.892, 12.358], [-8.228, 4.856, 12.346], [-0.299, 1.255, 13.28], [-4.695, 1.217, 13.3], [-2.497, 3.039, 13.25], [-7.04, 3.005, 13.299], [-0.221, 3.728, 13.303], [-4.712, 3.837, 13.398], [-2.466, 0.489, 13.237], [-6.985, 0.556, 13.468], [-4.038, 7.482, 15.292], [-4.118, 11.721, 15.48], [-6.972, 7.33, 15.188], [-7.041, 11.896, 15.775], [-10.115, 7.422, 15.092], [-9.931, 11.772, 15.443], [-2.479, 9.668, 15.281], [-2.591, 5.27, 14.86], [-5.719, 9.646, 15.48], [-5.509, 5.176, 15.079], [-8.371, 9.571, 15.441], [-8.513, 5.278, 14.622], [-3.986, 9.585, 17.442], [-3.988, 5.302, 17.326], [-7.052, 9.578, 17.582], [-7.033, 5.338, 17.377], [-10.079, 9.584, 17.43], [-10.099, 5.31, 17.247], [-2.482, 7.421, 17.313], [-2.482, 11.828, 17.378], [-5.526, 7.407, 17.339], [-5.48, 11.799, 17.521], [-8.576, 7.383, 17.276], [-8.606, 11.817, 17.492], [-4.012, 7.445, 19.478], [-4.012, 11.778, 19.478], [-7.04, 7.445, 19.478], [-7.04, 11.778, 19.478], [-10.068, 7.445, 19.478], [-10.068, 11.778, 19.478], [-2.497, 9.611, 19.479], [-2.497, 5.278, 19.479], [-5.526, 9.611, 19.479], [-5.526, 5.278, 19.479], [-8.554, 9.611, 19.479], [-8.554, 5.278, 19.479], [-4.012, 9.611, 21.584], [-4.012, 5.278, 21.584], [-7.04, 9.611, 21.584], [-7.04, 5.278, 21.584], [-10.068, 9.611, 21.584], [-10.068, 5.278, 21.584], [-2.497, 7.445, 21.584], [-2.497, 11.778, 21.584], [-5.526, 7.445, 21.584], [-5.526, 11.778, 21.584], [-8.554, 7.445, 21.584], [-8.554, 11.778, 21.584]]}, "structure_relaxed_by_DFT": {"cell_angstrom": [[0.0, 8.666, 0.0], [-9.084, 0.0, 0.0], [0.0, 0.0, 27.084]], "elements": ["Ta", "Ta", "Ta", "Ta", "B", "B", "B", "B", "Ta", "Ta", "Ta", "Ta", "B", "B", "B", "B", "Ta", "Ta", "B", "B", "Ta", "Ta", "B", "B", "Ta", "Ta", "Ta", "Ta", "B", "B", "B", "B", "Ta", "Ta", "Ta", "Ta", "B", "B", "B", "B", "Ta", "Ta", "Ta", "Ta", "B", "B", "B", "B", "Ta", "Ta", "Ta", "Ta", "B", "B", "B", "B", "Ta", "Ta", "Ta", "Ta", "B", "B", "B", "B", "Al", "Al", "Al", "Al", "Al", "Al", "Ru", "Ru", "Ru", "Ru", "Ru", "Ru", "Al", "Al", "Al", "Al", "Al", "Al", "Ru", "Ru", "Ru", "Ru", "Ru", "Ru", "Al", "Al", "Al", "Al", "Al", "Al", "Ru", "Ru", "Ru", "Ru", "Ru", "Ru", "Al", "Al", "Al", "Al", "Al", "Al", "Ru", "Ru", "Ru", "Ru", "Ru", "Ru"], "positions_angstrom": [[-3.892, 5.607, 5.518], [-8.434, 5.607, 5.518], [-1.621, 7.39, 5.521], [-6.163, 7.39, 5.521], [-3.872, 8.063, 5.5], [-8.414, 8.063, 5.5], [-1.601, 4.934, 5.5], [-6.143, 4.934, 5.5], [-2.706, 1.223, 6.586], [-7.248, 1.223, 6.586], [-0.435, 3.11, 6.587], [-4.977, 3.11, 6.587], [-2.694, 3.743, 6.371], [-7.236, 3.743, 6.371], [-0.422, 0.589, 6.371], [-4.965, 0.589, 6.371], [-3.816, 7.393, 7.738], [-8.359, 7.393, 7.738], [-3.822, 4.866, 7.72], [-8.364, 4.866, 7.72], [-1.546, 5.606, 7.738], [-6.088, 5.606, 7.738], [-1.551, 8.133, 7.721], [-6.093, 8.133, 7.721], [-0.374, 1.262, 8.835], [-4.916, 1.262, 8.835], [-2.645, 3.072, 8.835], [-7.187, 3.072, 8.835], [-0.374, 3.812, 8.835], [-4.916, 3.812, 8.835], [-2.645, 0.522, 8.835], [-7.187, 0.522, 8.835], [-3.758, 5.596, 10.013], [-8.29, 5.602, 10.036], [-1.484, 7.392, 9.986], [-6.026, 7.401, 10.006], [-3.756, 8.132, 9.998], [-8.294, 8.131, 10.003], [-1.48, 4.867, 10.015], [-6.018, 4.873, 10.044], [-2.568, 1.257, 11.063], [-7.101, 1.24, 11.111], [-0.284, 3.074, 11.074], [-4.832, 3.095, 11.11], [-2.552, 3.834, 11.087], [-7.095, 3.826, 11.106], [-0.28, 0.49, 11.062], [-4.836, 0.492, 11.074], [-1.38, 5.595, 12.334], [-5.977, 5.594, 12.422], [-3.676, 7.367, 12.242], [-8.239, 7.409, 12.292], [-1.398, 8.107, 12.258], [-5.943, 8.12, 12.321], [-3.649, 4.896, 12.355], [-8.215, 4.838, 12.323], [-0.282, 1.238, 13.281], [-4.688, 1.208, 13.304], [-2.49, 3.022, 13.245], [-7.031, 2.993, 13.275], [-0.21, 3.714, 13.289], [-4.704, 3.825, 13.399], [-2.464, 0.477, 13.225], [-6.987, 0.55, 13.428], [-4.056, 7.502, 15.244], [-4.126, 11.711, 15.457], [-6.987, 7.319, 15.134], [-7.044, 11.965, 15.749], [-10.094, 7.392, 15.058], [-9.936, 11.77, 15.422], [-2.466, 9.649, 15.257], [-2.652, 5.268, 14.773], [-5.744, 9.675, 15.475], [-5.501, 5.208, 15.038], [-8.33, 9.6, 15.43], [-8.508, 5.291, 14.574], [-3.991, 9.592, 17.415], [-3.99, 5.325, 17.316], [-7.055, 9.584, 17.578], [-7.04, 5.364, 17.372], [-10.072, 9.603, 17.407], [-10.101, 5.315, 17.271], [-2.478, 7.437, 17.254], [-2.492, 11.837, 17.336], [-5.526, 7.426, 17.274], [-5.483, 11.812, 17.484], [-8.592, 7.409, 17.217], [-8.606, 11.814, 17.456], [-4.014, 7.452, 19.437], [-4.014, 11.785, 19.437], [-7.042, 7.452, 19.437], [-7.042, 11.785, 19.437], [-10.07, 7.452, 19.437], [-10.07, 11.785, 19.437], [-2.5, 9.619, 19.437], [-2.5, 5.286, 19.437], [-5.528, 9.619, 19.437], [-5.528, 5.286, 19.437], [-8.556, 9.619, 19.437], [-8.556, 5.286, 19.437], [-4.014, 9.619, 21.542], [-4.014, 5.286, 21.542], [-7.042, 9.619, 21.542], [-7.042, 5.286, 21.542], [-10.07, 9.619, 21.542], [-10.07, 5.286, 21.542], [-2.5, 7.452, 21.542], [-2.5, 11.785, 21.542], [-5.528, 7.452, 21.542], [-5.528, 11.785, 21.542], [-8.556, 7.452, 21.542], [-8.556, 11.785, 21.542]]}, "run_times": ["search of a film's placings with PET-MAD (112 atoms): 63 s on 16 vCPUs (Intel Xeon).", "r²SCAN+rVV10 relaxation of a slab, 5 runs (48 to 112 atoms): 39 to 290 s each on 16 vCPUs (AMD EPYC)."]}